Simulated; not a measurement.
{"series": "Reduction of Ru(IV) with n × fluoride, at a net charge of −1, to Ru(III), with a proton for each electron", "what_changes": "the number of ligands, n", "about": "These values are gathered from the members' own records, and the series may have further members that aren't given here. A pair of members is compared in the methods that have both. The methods disagree on it if two put it in opposite orders, each by more than any stated margin, and it's otherwise too close to tell if one is within that margin. Signs are counted likewise. A percentage is null where the mean size is within the margin. Agreement between methods doesn't show that they're right.", "quantities": [{"quantity": "standard potential against the hydrogen electrode, in V, with 12 outer waters", "methods_and_checks": ["Single points in def2-TZVPD and SMD water, with any CCSD(T) in a local approximation (DLPNO) and near its basis limit, on B3LYP-D4's structures and vibrations of the lowest forms that a learned potential proposed, at 25 °C. Any CCSD(T) has ωB97M-V's outer waters. All methods share their arrangements, which scatter by about 6 kJ/mol a solute, so small differences between members may be chance. Against 76 potentials that were measured, or follow from measured constants, ωB97M-V's values with 12 outer waters were 0.20 V off on average (34% of their mean size), with a mean error of +0.12. The other methods' average misses were: PBE0-D3(BJ) 0.19, r²SCAN-D4 0.31, CCSD(T) 0.08 (on 12). Between like-charged cases that differ only in the ion or the ligand, the 104 changes were off by 35% of their measured mean size, and 96% of the 83 of 0.2 V or more had the right sign. Within one oxidation state, the 46 changes were off by 14% of their measured mean size, and 100% of the 35 of 0.2 V or more had the right sign. The check of ωB97M-V, whose marks were 0.3 V, 50% and 85%, was passed."], "members": [{"member": "n = 1", "note": "[RuF(OH)₄(H₂O)]⁻ + H⁺ + e⁻ ⇌ [RuF(OH)₃(H₂O)₂]⁻. Its record lists a doubt.", "ωB97M-V": 0.81, "PBE0-D3(BJ)": 0.53, "r²SCAN-D4": 0.09}, {"member": "n = 2", "note": "[RuF₂(OH)₃(H₂O)]⁻ + H⁺ + e⁻ ⇌ [RuF₂(OH)₂(H₂O)₂]⁻.", "ωB97M-V": 0.94, "PBE0-D3(BJ)": 0.65, "r²SCAN-D4": 0.2}, {"member": "n = 3", "note": "[RuF₃(OH)₂(H₂O)]⁻ + H⁺ + e⁻ ⇌ [RuF₃(OH)(H₂O)₂]⁻.", "ωB97M-V": 0.98, "PBE0-D3(BJ)": 0.69, "r²SCAN-D4": 0.22}], "agreement": {"margin": 0.05, "all methods": {"on_each_member's_sign": {"agree": 3, "disagree": 0}, "on_each_pair's_order": {"agree": 2, "disagree": 0, "too_close_to_tell": 1}}, "PBE0-D3(BJ) against ωB97M-V": {"on_each_member's_sign": {"agree": 3, "disagree": 0}, "on_each_pair's_order": {"agree": 2, "disagree": 0, "too_close_to_tell": 1}, "mean_difference": -0.287, "mean_absolute_difference_as_percent_of_the_mean_size": 31.5, "mean_absolute_difference_in_changes_between_members_as_percent_of_their_mean_size": 5.9}, "r²SCAN-D4 against ωB97M-V": {"on_each_member's_sign": {"agree": 3, "disagree": 0}, "on_each_pair's_order": {"agree": 2, "disagree": 0, "too_close_to_tell": 1}, "mean_difference": -0.74, "mean_absolute_difference_as_percent_of_the_mean_size": 81.3, "mean_absolute_difference_in_changes_between_members_as_percent_of_their_mean_size": 23.5}}}, {"quantity": "standard potential against the hydrogen electrode, in V, with no outer waters", "methods_and_checks": ["Single points in def2-TZVPD and SMD water, with any CCSD(T) in a local approximation (DLPNO) and near its basis limit, on B3LYP-D4's structures and vibrations of the lowest forms that a learned potential proposed, at 25 °C. Each species' form was chosen by ωB97M-V, allowing for outer waters, and so needn't be its lowest without them, or in another method. Against 76 potentials that were measured, or follow from measured constants, ωB97M-V's values with no outer waters were 0.47 V off on average (83% of their mean size), with a mean error of +0.43. The other methods' average misses were: PBE0-D3(BJ) 0.36, r²SCAN-D4 0.27, LC-ωPBE-D3(BJ) 0.44, CCSD(T) 0.29 (on 12). Between like-charged cases that differ only in the ion or the ligand, the 104 changes were off by 29% of their measured mean size, and 99% of the 83 of 0.2 V or more had the right sign. Within one oxidation state, the 46 changes were off by 18% of their measured mean size, and 100% of the 35 of 0.2 V or more had the right sign. The check of ωB97M-V, whose marks were 0.3 V, 50% and 85%, was missed."], "members": [{"member": "n = 1", "note": "[RuF(OH)₄(H₂O)]⁻ + H⁺ + e⁻ ⇌ [RuF(OH)₃(H₂O)₂]⁻. Its record lists a doubt.", "ωB97M-V": 0.49, "PBE0-D3(BJ)": 0.18, "r²SCAN-D4": -0.27, "LC-ωPBE-D3(BJ)": 0.38}, {"member": "n = 2", "note": "[RuF₂(OH)₃(H₂O)]⁻ + H⁺ + e⁻ ⇌ [RuF₂(OH)₂(H₂O)₂]⁻.", "ωB97M-V": 0.48, "PBE0-D3(BJ)": 0.13, "r²SCAN-D4": -0.31, "LC-ωPBE-D3(BJ)": 0.34}, {"member": "n = 3", "note": "[RuF₃(OH)₂(H₂O)]⁻ + H⁺ + e⁻ ⇌ [RuF₃(OH)(H₂O)₂]⁻.", "ωB97M-V": 0.68, "PBE0-D3(BJ)": 0.33, "r²SCAN-D4": -0.13, "LC-ωPBE-D3(BJ)": 0.55}], "agreement": {"margin": 0.05, "all methods": {"on_each_member's_sign": {"agree": 0, "disagree": 3}, "on_each_pair's_order": {"agree": 2, "disagree": 0, "too_close_to_tell": 1}}, "PBE0-D3(BJ) against ωB97M-V": {"on_each_member's_sign": {"agree": 3, "disagree": 0}, "on_each_pair's_order": {"agree": 2, "disagree": 0, "too_close_to_tell": 1}, "mean_difference": -0.337, "mean_absolute_difference_as_percent_of_the_mean_size": 61.2, "mean_absolute_difference_in_changes_between_members_as_percent_of_their_mean_size": 20.0}, "r²SCAN-D4 against ωB97M-V": {"on_each_member's_sign": {"agree": 0, "disagree": 3}, "on_each_pair's_order": {"agree": 2, "disagree": 0, "too_close_to_tell": 1}, "mean_difference": -0.787, "mean_absolute_difference_as_percent_of_the_mean_size": 143.0, "mean_absolute_difference_in_changes_between_members_as_percent_of_their_mean_size": 25.0}, "LC-ωPBE-D3(BJ) against ωB97M-V": {"on_each_member's_sign": {"agree": 3, "disagree": 0}, "on_each_pair's_order": {"agree": 2, "disagree": 0, "too_close_to_tell": 1}, "mean_difference": -0.127, "mean_absolute_difference_as_percent_of_the_mean_size": 23.0, "mean_absolute_difference_in_changes_between_members_as_percent_of_their_mean_size": 15.0}}}]}